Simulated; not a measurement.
{"formula": "CuPdBr4", "space_group": "C2/m", "property": "refractive index and optical absorption", "method": {"name": "r²SCAN+rVV10 by independent particles, moved to HSE06's gap, without excitons, local fields, phonons or spin–orbit coupling", "program": "dft", "known_error": "We have no test on magnets, and in our tests on 54 other crystals with direct gaps over 1.2 eV, it missed the refractive index measured below the gap by 3% on average."}, "notes": ["The onsets share the error of HSE06's gap. In our tests on 44 magnetic insulators of 3d metals, HSE06 missed the measured gap, mostly an edge of absorption, by 0.7 eV on average, and was usually too wide.", "The remaining notes are on the crystal's structure and ground state.", "r²SCAN binds monovalent Cu in halides too weakly against divalent Cu and the metal, by 0.3 to 0.5 eV for each Cu atom in our tests against measurement. So it makes the real CuCl, CuBr and CuI unstable, and halides with less Cu too stable.", "Without a U, the gap in r²SCAN+rVV10 of a compound with moments on an open d shell can be several times too narrow.", "r²SCAN+rVV10 can choose the wrong magnetic order, or give one to a crystal that really has none."], "caution": "Some of these results are doubtful; see the notes after them.", "values": {"refractive_index_at_long_wavelengths": 2.33, "electronic_permittivity": 5.45, "refractive_index_at_589_nm": 2.97, "refractive_index_at_589_nm_by_polarisation": {"at 14° from c": 2.19, "at 14° from a": 2.87, "along b": 3.67}, "birefringence_at_long_wavelengths": 0.783, "birefringence_at_589_nm": 1.478, "abbe_number": null, "onset_of_direct_absorption_at_1_per_μm_eV": 2.08, "onset_above_band_gap_eV": 0.14, "onset_of_direct_absorption_at_10_per_μm_eV": 2.27, "direct_absorption_at_589_nm_per_μm": 1.9, "efficiency_of_an_ideal_solar_cell_0.5_μm_thick_by_direct_absorption_percent": 19.9}, "structure": {"cell": {"a": 12.192, "b": 3.504, "c": 7.431, "beta": 90.48}, "sites": [["Cu", "2a", 0, 0, 0], ["Pd", "2d", 0, 0.5, 0.5], ["Br", "4i", 0.1232, 0, 0.6123], ["Br", "4i", 0.3754, 0, 0.9085]], "relaxed_in": "r²SCAN+rVV10", "starting_structure": "a calculated one from the Alexandria database"}, "ground_state": {"method": "r²SCAN+rVV10", "program": "dft", "energy_above_hull_meV_per_atom": 27, "magnetic_order": "antiferromagnetic"}, "notes_on_the_results": {"notes": ["Every transition is moved up by 1.33 eV, which makes the least direct gap 1.97 eV, as in HSE06. The band gap in HSE06 is 1.94 eV, and without phonons nothing is absorbed between the two.", "The transition across r²SCAN+rVV10's least direct gap is forbidden or nearly so: its Kane energy 2|p|²/m is under 0.01 eV. The first transition at that point whose mean Kane energy is 1 eV or more lies 2.72 eV higher.", "Some polarisation reaches 1 per μm at 2.04 eV, and at 2.18 eV all of them do, a spread of 0.13 eV. The first polarisation lies at 41° from a and the last at 26° from c, 75° apart.", "Up to 9 eV, the mean ε₂, smoothed by 0.1 eV, has peaks of 6.5 at 2.4 eV, 3.8 at 3.8 eV and 4.5 at 4.7 eV.", "Light of 589 nm lies above the direct gap, so the index there is the real part of a complex one, which we haven't tested and which can change fast with the wavelength. The mean index doesn't rise from 656 nm to 486, where it is 2.67 and 1.81, so it has no Abbe number.", "Sunlight (AM1.5G) offers 16.0 mA/cm² above the band gap of 1.94 eV, of which a film 500 nm thick on a mirror, with no reflection at its front, absorbs 13.2. With only the radiative loss of a perfect absorber with that gap, a film's efficiency would be 19.9%. That is as uncertain as the absorption near the edge.", "The shift exceeds the gap that it corrects, so the strength of the absorption near the edge is uncertain. Where that absorption is strong, the index is uncertain too, even at long wavelengths. In a magnet one shift for all transitions is crude, and those within an ion's own shell, which colour many such crystals, are missing. Its magnetic order, with its orbitals, has less symmetry than the given structure, and so adds to any difference between polarisations. Domains, or warmth, would average that part out. Local fields would lower the index and the absorption most for light polarised perpendicular to its chains."]}, "run_times": {"this_property": ["HSE06 single point with band energies (24 atoms, 12 k-points, bands at 8 k-points, spin-polarised): 1.9 min on 32 vCPUs (Intel Xeon).", "r²SCAN+rVV10 single point with independent-particle optics (24 atoms, 96 k-points, 264 bands, k·p interpolation between the k-points, spin-polarised): 9.3 min on 16 vCPUs (Intel Xeon).", "r²SCAN+rVV10 single point with independent-particle optics (24 atoms, 96 k-points, 1 k-point for the optics, 57 empty bands, spin-polarised): 3.4 min on 16 vCPUs (Intel Xeon).", "Together these used 4.4 vCPU-hours."]}}